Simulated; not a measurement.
{"formula": "TiC", "space_group": "Fm-3m", "property": "the elastic constants, and the bulk, shear and Young's moduli", "method": {"name": "small strains, starting from the crystal as relaxed in BEEF-vdW", "program": "VASP 6.6.1", "run_in": "BEEF-vdW", "as_run": ["VASP strained the relaxed crystal, in BEEF-vdW."], "in_general": "The cell is strained slightly along each independent direction, its atoms are relaxed, and the elastic constants are read from the stresses, in the ground state's own method and magnetic order. The moduli are Hill's means for a dense polycrystal at 0 K. They say how a perfect crystal gives at first, and nothing of when it yields or breaks. Our DFT code, VASP or ABINIT gives the forces and stresses, and our own scripts fit the constants to them. Outside our DFT code they also relax the atoms, and they correct VASP's stress for its cutoff."}, "notes": ["VASP strained the relaxed crystal, in BEEF-vdW."], "structure": {"cell": {"a": 4.333}, "sites": [["Ti", "4a", 0, 0, 0], ["C", "4b", 0.5, 0.5, 0.5]], "relaxed_in": "BEEF-vdW", "starting_structure": "a measured one from the Crystallography Open Database"}, "values": {"bulk_modulus_in_GPa": 250, "shear_modulus_in_GPa": 180, "Young's_modulus_in_GPa": 436}, "notes_on_the_results": {"notes": ["Elastic constants in GPa (atoms relaxed under strains of about 2%): C₁₁ = 517, C₁₂ = 116, C₄₄ = 168.", "A polycrystal, by Hill's mean: bulk modulus 250 GPa, shear modulus 180 GPa, Young's modulus 436 GPa, Poisson's ratio 0.21."]}, "run_times": {"this_calculation": ["The learned potential PET-OMat, finite-difference Hessian to precondition DFT's relaxation, 2 runs (2 atoms): 1 s each on 4 vCPUs (AMD EPYC).", "VASP, BEEF-vdW relaxation in a fixed cell for the elastic constants, 2 runs (2 atoms, 27×27×27 k-mesh, 1 step): 88 s to 1.9 min each on 16 vCPUs.", "Together these used 54 vCPU-minutes."]}}